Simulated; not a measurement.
{"formula": "LiTlCl4", "space_group": "C2/m", "property": "effective masses", "method": {"name": "r²SCAN+rVV10 without spin–orbit coupling or phonons, as the bare bands' conductivity masses, averaged over each edge's carriers at 300 K", "program": "The DFT code and BoltzTraP2 26.3.1", "known_error": "We have no test on bands as narrow as its holes', whose masses depend strongly on the functional, and whose real carriers often hop as small polarons, while in our tests the electrons' masses of 12 semiconductors were 8% off HSE06's."}, "notes": ["The layers lie in the bc plane.", "A carrier's mass is the harmonic mean over directions.", "The distance to the next band is the least at one k-point, among the states within 0.1 eV of the edge.", "Coordinates of k are in the reciprocal axes of the conventional cell.", "The remaining notes are on the crystal's structure and ground state.", "The gap of a halide in r²SCAN+rVV10 is typically 25 to 35% too narrow, by our tests."], "caution": "Some of these results are doubtful; see the notes after them.", "values": {"electron_mass_mₑ": 0.56, "electron_masses_by_direction_mₑ": {"along b": 0.48, "at 12° from c": 0.49, "at 12° from the normal to the bc plane": 0.8}, "electron_mass_within_layers_mₑ": 0.49, "electron_density_of_states_mass_mₑ": 0.55, "effective_density_of_conduction_states_at_300_K_per_cm3": 1e+19, "conduction_bottom_at": "Γ", "distance_to_the_next_conduction_band_eV": 4.06, "hole_mass_mₑ": 3.6, "hole_masses_by_direction_mₑ": {"at 6° from the normal to the bc plane": 2.0, "at 6° from c": 5.1, "along b": 7.4}, "hole_mass_within_layers_mₑ": 6.0, "hole_density_of_states_mass_mₑ": 8.4, "effective_density_of_valence_states_at_300_K_per_cm3": 6.1e+20, "valence_top_at": "near k = (0.25, 0, −0.21)", "distance_to_the_next_valence_band_eV": 0.02}, "structure": {"cell": {"a": 13.167, "b": 3.846, "c": 6.352, "beta": 117.42}, "sites": [["Li", "2a", 0, 0, 0], ["Tl", "2d", 0, 0.5, 0.5], ["Cl", "4i", 0.1278, 0, 0.7994], ["Cl", "4i", 0.3826, 0, 0.714]], "relaxed_in": "r²SCAN+rVV10", "starting_structure": "a calculated one from the Alexandria database"}, "ground_state": {"method": "r²SCAN+rVV10", "program": "dft", "energy_above_hull_meV_per_atom": 1, "magnetic_order": "none"}, "notes_on_the_results": {"notes": ["The valence band comes within 0.02 eV of its top at Γ too.", "HSE06 puts the valence top at zone-boundary point k = (1, 0, 0), so the holes' masses may differ from these.", "The remaining notes are on the crystal's structure and ground state.", "Learned potentials relaxed some other structures of this formula and put them higher, and DFT didn't calculate them, so one may still be lower."]}, "run_times": {"this_property": ["r²SCAN+rVV10 single point with band energies, 2 runs (6 atoms, 60 k-points): 5 s (bands at 1 k-point) and 10 s (bands at 112 k-points) on 4 vCPUs (AMD EPYC).", "r²SCAN+rVV10 single point with band energies, 4 runs (6 atoms, 60 k-points): from 4 s (bands at 269 k-points) to 6 s (bands at 320 k-points) on 16 vCPUs (AMD EPYC), summing to 21 s.", "BoltzTraP2, band interpolation and Boltzmann transport (6 atoms, 7 bands, 638 irreducible k-points): 9 s on 4 vCPUs (Intel Xeon).", "Together these used 7.2 vCPU-minutes."]}}